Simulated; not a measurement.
{"formula": "Nb8In", "space_group": "I4/mmm", "property": "orbital make-up of the electronic states", "method": {"name": "r²SCAN, with Löwdin's projections of the states", "program": "our DFT code", "known_error": "In our tests on 61 crystals, our DFT code and VASP agreed within 0.05 eV on a centre and 1 point on a share nine times in ten, but another choice of orbitals often changes a share by 10 to 60% of itself, and typically moves a centre by 0.1 eV, or by 0.3 for an early metal's d and 0.7 for a metal's p."}, "notes": ["Our DFT code projects the states on free atoms' orbitals, made orthogonal by Löwdin's method, and our own script averages over energy, so counts and shares are approximate.", "A shell's centre is the mean energy of the middle 80% of its filled states, over all its element's atoms, and its marks are the means around their 10% and 90% points. Its count includes its share of the bonds, so a formally empty shell has one too.", "Energies are from the Fermi level, and states are counted down to −17 eV. A shell may have gaps between its marks, so its centre is a mean and needn't be a level. Weight in a distant band can pull a mark far out, and the centre too.", "Densities of states are of both spins, and are converged to about 5%, except beside narrow peaks and in dips. Those at the Fermi level are averaged over about 0.1 eV, so beside a steep edge they take in its tail.", "The rest of the states lies in shells that aren't named, such as most elements' outer s, or in no orbital, as between the atoms. Most metals' empty p shells aren't projected on, so their neighbours' counts and shares take in part of that weight.", "These states are calculated without spin–orbit coupling, which would split In 5p."], "structure": {"cell": {"a": 9.907, "c": 3.383}, "sites": [["Nb", "8h", 0.329, 0.329, 0], ["Nb", "8i", 0.3344, 0, 0], ["In", "2a", 0, 0, 0]], "relaxed_in": "r²SCAN", "starting_structure": "a calculated one from the Alexandria database"}, "values": {"filled_shells": {"Nb 4d": {"electrons_per_atom": 4.2, "centre_eV": -1.77, "lower_mark_eV": -3.4, "upper_mark_eV": -0.4}, "In 5s": {"electrons_per_atom": 1.0, "centre_eV": -6.43, "lower_mark_eV": -7.8, "upper_mark_eV": -2.4}, "In 5p": {"electrons_per_atom": 2.3, "centre_eV": -2.7, "lower_mark_eV": -5.1, "upper_mark_eV": -0.6}}, "states_at_the_fermi_level_per_eV_per_atom": 0.98, "mean_states_per_eV_per_atom_in_ranges_from_the_fermi_level": {"−1.5 to 0 eV": 1.25, "−0.3 to 0 eV": 0.97, "0 to 0.3 eV": 1.01, "0 to 1.5 eV": 0.74}, "shares_at_the_fermi_level_percent": {"Nb 4d": 85, "In 5p": 3, "the rest": 11}, "states_at_the_fermi_level_per_eV_per_atom_of_its_element": {"Nb 4d": 0.94, "In 5s": 0.032, "In 5p": 0.27}}, "ground_state": {"method": "r²SCAN", "program": "our DFT code", "energy_above_hull_meV_per_atom": 27, "magnetic_order": "none"}, "notes_on_the_results": {"notes": ["Within 1.5 eV of the Fermi level the density of states, per eV and atom and averaged over about 0.1 eV, is highest (1.57) at the lower end of that range. Within 1.5 eV of the Fermi level it is lowest (0.31) at +1.20 eV."]}, "run_times": {"this_property": ["Our DFT code, r²SCAN single point with density of states (9 atoms, 11×11×11 k-mesh, 20×20×20 k-mesh for the density of states): 38 s on 16 vCPUs (AMD EPYC)."]}}